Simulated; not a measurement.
{"film": "amorphous SrTiO₃", "guest": "Sb", "charge": "+3", "method": "Plane-wave PAW DFT in our DFT code, at Γ, in fixed periodic cells with one added atom of the guest. Many starts were proposed by a learned potential, and r²SCAN found every structure here, with a cutoff of 330 eV, coarse grids and a held total spin. Energies are single points at those structures, with a free spin and the program's search for lower electronic states, in r²SCAN, r²SCAN+rVV10 and PBEsol at 570 eV, and in HSE06 and DD-PBE0 at 510 eV. (The cutoffs are smooth, and the program's warnings quote their upper ends, 10% higher.) Another method may prefer another site, spin or path than r²SCAN's. DD-PBE0 is PBE0 with 1/ε∞ of exact exchange, here 0.26. A full shell with a wide gap was tested for a magnetic state only in r²SCAN. There is no spin–orbit coupling, and no thermal or zero-point term. A cell's highest filled and lowest empty Kohn–Sham levels are given where they lie at the guest, shifted for its images, which can put them outside the gap.", "cells": "The film is modelled by 6 periodic cells, with no surface, which were chosen from 8 for a low energy and a wide gap. First the learned potential PET-MAD-S 1.6 quenched them from the melt at a median rate of about 60 K/ps, with springs to keep hot anions from pairing. r²SCAN, in an earlier build of our DFT code, then aged each by keeping whichever of over 100 local disturbances lowered it, and r²SCAN+rVV10 relaxed it to zero stress. This record uses 2 of them.", "check_against_measurements": "This film and charge haven't been checked. In the method's main check, which it missed, singly charged ions' barriers in SiO₂ and As₂Se₃ were about a quarter too low. Six looser comparisons were from 56% too low to 31% too high, and four disputed or doubtful measurements were missed by factors of 2 to 9.", "known_errors": "Cells' barriers scatter by a median 21% of their mean. A missed chain leaves a barrier too high, and a missed site too low. Searched twice as hard from another seed, 11 barriers under 2.8 eV moved by a mean of 7% (37% at worst). Higher ones are usually too high: 11 moved by a mean of 12% (39% at worst), mostly downwards. The RPA, at r²SCAN's structures, differed from 113 full shells' barriers by a mean of 4%, and VASP's r²SCAN from 14 barriers by 1%. In cells four times as large, 9 barriers at charge +1 moved by a mean of 1.4%, and 3 other saddles weren't found again. Real films have rarer and deeper traps, and other defects, than a few small cells do.", "film_alone": {"atoms_in_a_cell": {"O": 63, "Sr": 21, "Ti": 21}, "density_g_per_cm3": 4.22, "r²SCAN_permittivity_at_Γ_as_a_median_of_three_cells": {"static": 15.32, "optical": 3.8}, "gap_at_Γ_eV": {"r²SCAN": 3.57, "r²SCAN+rVV10": 3.56, "PBEsol": 3.17, "HSE06": 4.8, "DD-PBE0": 5.67}}, "definitions": "A cell's barrier is the highest top on the lowest chain of hops found that takes the guest from its lowest site to a site at least 10 Å away, and counts from the lowest site. The search, in r²SCAN, pulled the guest from the low sites in many directions, ran elastic bands between some of them, converged the saddles that mattered, and relaxed to both sides of each. The other methods were run only at the first site and r²SCAN's one or two highest tops, so they can miss their own highest. It's that atom's own barrier, with no field and no other defect. The charge is the whole cell's, and the barrier has no correction for its images. The film's strain energy is that of its atoms as they stand, with the guest taken away, over the untouched film. Its lasting change compares the last site with the first, each emptied and relaxed. Two of the film's atoms count as bonded up to 0.33 Å over their covalent radii's sum, unless both are Si, Ge, B or P and they share two or more N, O or C neighbours. A bond is listed as broken or made only if their distance also changes by over 0.5 Å, and a metal's contacts with metals, Si or Ge aren't listed.", "this_charge's_mean_energy_over_the_stablest_at_mid-gap_eV": {"r²SCAN": 0.0, "HSE06": 0.0}, "mean_barrier_eV": {"r²SCAN": 3.5, "r²SCAN+rVV10": 3.52, "PBEsol": 3.0, "HSE06": 3.35, "DD-PBE0": 3.36}, "methods_spread_percent_of_r²SCAN's": 15, "methods_agree_on_the_cells'_order": true, "rates": {"about": "log₁₀ of the rate a second of such a move, from each method's mean barrier, with an assumed prefactor of 10¹³ a second, no field, and the film and the charge unchanged. An error of 0.2 eV is 1.5 powers of ten at 400 °C.", "100 °C": {"r²SCAN": -34.3, "r²SCAN+rVV10": -34.5, "PBEsol": -27.5, "HSE06": -32.2, "DD-PBE0": -32.4, "r²SCAN's_slowest_and_fastest_cells": [-39.5, -29.0]}, "400 °C": {"r²SCAN": -13.2, "r²SCAN+rVV10": -13.4, "PBEsol": -9.5, "HSE06": -12.1, "DD-PBE0": -12.2, "r²SCAN's_slowest_and_fastest_cells": [-16.1, -10.3]}}, "by_cell": {"cell 1": {"search": "4 paths that a learned potential proposed, 166 pulls and 8 bands met 141 sites and 23 converged saddles, in 10,598 force calls, of which the last 5,683 gained little or nothing.", "barrier_eV": {"r²SCAN": 3.89, "r²SCAN+rVV10": 3.91, "PBEsol": 3.18, "HSE06": 3.68, "DD-PBE0": 3.68}, "r²SCAN": {"lowest_site": {"film's_bonds_changed": {"broken": {"Sr–O": 11}, "made": {"Sr–O": 7}}, "neighbours_Å": "O 2.05, O 2.06, O 2.06, O 2.15", "guest's_Bader_charge_e": 1.85, "cell's_moment_μB": 0, "highest_filled_level": {"over_the_film's_valence_edge_eV": -0.44, "share_on_the_guest": 0.26}, "film's_strain_energy_eV": 6.27, "atoms_within_3.6_Å_of_the_guest_xyz": "O 1.43 -1.34 0.60; O -0.28 -1.39 -1.48; O -0.49 0.12 2.00; O -2.07 0.02 -0.60; Ti -1.86 -0.42 -2.49; O 2.17 0.27 -2.33; Ti 1.22 -1.09 -2.93; Ti 1.62 -3.15 -0.09; Sr -2.56 2.37 -0.77; Sr 0.50 2.51 2.53"}, "highest_top": {"distance_from_the_lowest_site_Å": 7.6, "film's_bonds_changed_since_then": {"broken": {"Sr–O": 26, "Ti–O": 4}, "made": {"Sr–O": 26, "Ti–O": 6}}, "neighbours_Å": "O 1.99, O 2.00, O 2.00, Sr 3.01, Sr 3.47", "guest's_Bader_charge_e": 1.85, "cell's_moment_μB": 0, "film's_strain_energy_eV": 8.01, "atoms_within_3.6_Å_of_the_guest_xyz": "O 0.55 0.30 -1.89; O 0.57 1.84 0.53; O -1.69 0.48 0.96; O 1.70 -2.12 -0.05; Ti -1.18 2.38 1.18; O -1.90 -0.76 -2.10; Sr -0.66 -2.72 -1.12; O 2.81 1.19 -0.91; Ti 1.18 2.13 -2.13; Sr 1.16 -1.90 2.66"}, "hops": [{"top_eV": 0.92, "neighbours_at_the_top_Å": "O 1.98, O 2.09, O 2.30, O 2.48", "next_site_eV": 0.43, "neighbours_there_Å": "O 2.00, O 2.00, O 2.12, O 2.29", "guest_moves_Å": 1.3, "film's_largest_move_Å": 0.9, "lesser_sites_passed": 2}, {"top_eV": 1.87, "neighbours_at_the_top_Å": "O 2.00, O 2.03, O 2.40, O 2.47, O 2.58, Sr 3.56", "next_site_eV": 1.1, "neighbours_there_Å": "O 1.99, O 1.99, O 2.02", "guest_moves_Å": 2.4, "film's_largest_move_Å": 1.4}, {"top_eV": 1.6, "neighbours_at_the_top_Å": "O 2.00, O 2.01, O 2.07, O 2.60", "next_site_eV": 0.96, "neighbours_there_Å": "O 1.96, O 1.97, O 2.01", "guest_moves_Å": 1.1, "film's_largest_move_Å": 1.4, "lesser_sites_passed": 5}, {"top_eV": 2.31, "neighbours_at_the_top_Å": "O 1.98, O 2.04, O 2.11, O 2.59", "next_site_eV": 1.21, "neighbours_there_Å": "O 2.00, O 2.06, O 2.07, O 2.15, Sr 3.83", "guest_moves_Å": 1.2, "film's_largest_move_Å": 2.4, "lesser_sites_passed": 1}, {"top_eV": 1.95, "neighbours_at_the_top_Å": "O 1.95, O 2.06, O 2.07", "next_site_eV": 1.57, "neighbours_there_Å": "O 1.99, O 2.06, O 2.14, O 2.23, O 2.40", "guest_moves_Å": 1.7, "film's_largest_move_Å": 1.4, "lesser_sites_passed": 1}, {"top_eV": 3.89, "neighbours_at_the_top_Å": "O 1.99, O 2.00, O 2.00, Sr 3.01, Sr 3.47", "next_site_eV": 0.9, "neighbours_there_Å": "O 1.99, O 2.00, O 2.06, O 2.33, Sr 3.21", "guest_moves_Å": 4.4, "film's_largest_move_Å": 3.0, "lesser_sites_passed": 5}], "film's_bonds_changed_at_the_end": {"broken": {"Sr–O": 25, "Ti–O": 4}, "made": {"Sr–O": 23, "Ti–O": 5}}, "lasting_change_in_the_film_eV": 0.2}}, "cell 2": {"search": "4 paths that a learned potential proposed, 202 pulls and 7 bands met 125 sites and 23 converged saddles, in 8,614 force calls, of which the last 4,864 gained little or nothing.", "barrier_eV": {"r²SCAN": 3.11, "r²SCAN+rVV10": 3.12, "PBEsol": 2.82, "HSE06": 3.02, "DD-PBE0": 3.03}, "r²SCAN": {"lowest_site": {"film's_bonds_changed": {"broken": {"Ti–O": 1, "Sr–O": 1}, "made": {"Sr–O": 1, "Ti–O": 1}}, "neighbours_Å": "O 1.95, O 1.99, O 2.00, Sr 3.54", "guest's_Bader_charge_e": 1.86, "cell's_moment_μB": 0, "film's_strain_energy_eV": 5.61, "atoms_within_3.6_Å_of_the_guest_xyz": "O -0.30 -0.38 1.89; O 0.28 -1.91 -0.47; O 1.99 -0.09 -0.18; O -2.30 -1.06 -1.59; O 1.68 2.35 -0.93; O -1.96 2.12 1.17; Ti 2.32 -2.08 -0.47; Ti 2.36 0.90 -1.91; Sr -0.26 -1.48 -3.01; O 1.04 0.69 -3.12; Ti -1.42 1.30 2.83; Sr 0.00 -2.87 1.90; O 0.32 2.02 2.84; O -2.52 1.94 -1.55; Sr -3.52 0.14 0.36"}, "highest_top": {"distance_from_the_lowest_site_Å": 2.8, "film's_bonds_changed_since_then": {"broken": {"Sr–O": 13, "Ti–O": 3}, "made": {"Sr–O": 9, "Ti–O": 4}}, "neighbours_Å": "O 1.95, O 1.98, O 2.00, Sr 3.21", "guest's_Bader_charge_e": 1.89, "cell's_moment_μB": 0, "film's_strain_energy_eV": 8.24, "atoms_within_3.6_Å_of_the_guest_xyz": "O -0.68 0.36 1.79; O -1.94 -0.20 -0.36; O -0.09 -1.90 0.63; Ti -1.80 -1.23 1.79; O 1.58 -0.10 -2.39; O -0.75 1.94 -2.24; Ti -2.34 1.21 -1.77; Sr 1.50 2.70 -0.86; Ti 1.31 -2.26 1.98; O -2.12 2.50 0.14; O 2.74 -1.88 1.02; O 0.32 3.34 1.19"}, "hops": [{"top_eV": 0.86, "neighbours_at_the_top_Å": "O 1.98, O 2.04, O 2.17, O 2.41", "next_site_eV": 0.4, "neighbours_there_Å": "O 1.98, O 2.01, O 2.02, O 2.34, O 2.58", "guest_moves_Å": 1.7, "film's_largest_move_Å": 0.9, "lesser_sites_passed": 2}, {"top_eV": 3.11, "neighbours_at_the_top_Å": "O 1.95, O 1.98, O 2.00, Sr 3.21", "next_site_eV": 2.26, "neighbours_there_Å": "O 1.98, O 2.00, O 2.03, O 2.29, Sr 3.20", "guest_moves_Å": 2.8, "film's_largest_move_Å": 2.1, "lesser_sites_passed": 1}, {"top_eV": 2.7, "neighbours_at_the_top_Å": "O 1.97, O 1.98, O 2.01, O 2.45, O 2.57, Sr 2.96", "next_site_eV": 0.59, "neighbours_there_Å": "O 1.92, O 2.03, O 2.09, O 2.33", "guest_moves_Å": 1.6, "film's_largest_move_Å": 3.7, "lesser_sites_passed": 1}, {"top_eV": 2.32, "neighbours_at_the_top_Å": "O 1.94, O 1.96, O 2.00, Sr 3.10, Sr 3.65, Sr 3.81", "next_site_eV": 1.94, "neighbours_there_Å": "O 1.96, O 1.99, O 2.08, O 2.40, Sr 3.28", "guest_moves_Å": 1.1, "film's_largest_move_Å": 1.5, "lesser_sites_passed": 2}, {"top_eV": 2.65, "neighbours_at_the_top_Å": "O 1.97, O 1.98, O 2.02, Sr 3.21, Sr 3.25", "next_site_eV": 0.86, "neighbours_there_Å": "O 1.95, O 1.98, O 2.00, O 2.41, Sr 3.11", "guest_moves_Å": 3.4, "film's_largest_move_Å": 2.1, "lesser_sites_passed": 4}, {"top_eV": 1.58, "neighbours_at_the_top_Å": "O 1.95, O 1.97, O 2.08, Sr 3.16", "next_site_eV": 0.0, "neighbours_there_Å": "O 1.95, O 1.99, O 2.00, Sr 3.54", "guest_moves_Å": 3.0, "film's_largest_move_Å": 1.1, "lesser_sites_passed": 1}], "film's_bonds_changed_at_the_end": "none", "lasting_change_in_the_film_eV": 0.0}}}, "run_times": ["further relaxations at one charge, in r²SCAN at the searches' cutoff, in our DFT code, 2 runs (106 atoms): 76 to 87 s each on one H100.", "a stretch of the search for hops, in r²SCAN at the searches' cutoff, in our DFT code, 4 runs (106 atoms): 340 to 591 s each on one H100.", "searches for saddles and their ends with a learned potential, and not DFT, 4 runs (106 atoms): 377 to 567 s each on one shared H100.", "saddles from proposed paths, in r²SCAN at the searches' cutoff, in our DFT code, 2 runs (106 atoms): 101 to 164 s each on one H100.", "bands that could complete a lower chain, in r²SCAN at the searches' cutoff, in our DFT code (106 atoms): 57 s on one H100.", "single points in r²SCAN, with the search for lower states, in our DFT code, 7 runs (105 to 106 atoms): 207 to 890 s each on 8 vCPUs (AMD EPYC 9755).", "single points in r²SCAN, then r²SCAN+rVV10, then PBEsol, with the search for lower states, in our DFT code, 4 runs (106 atoms): 164 to 183 s each on 8 vCPUs (AMD EPYC 9755).", "single points in HSE06, then DD-PBE0, with the search for lower states, in our DFT code, 4 runs (106 atoms): 17 to 29 s each on one H100.", "relaxations of the film with the guest taken out, in r²SCAN at the searches' cutoff, in our DFT code, 2 runs (105 atoms): 341 to 855 s each on 4 vCPUs (AMD EPYC 9755)."]}